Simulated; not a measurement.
{"material": "amorphous Ge₂₄Se₇₆", "family": "infrared chalcogenide glasses", "design": {"base": "Se", "second": "Ge", "second_percent": 24, "third": null, "third_percent": 0, "fourth": null, "fourth_percent": 0}, "nominal_atomic_percent": {"Ge": 24.0, "Se": 76.0}, "method": "One cell of this glass, which learned potentials quenched from the melt and DFT then relaxed. One cell's values scatter about the glass's. The melts were cooled under a load, which was chosen to bring six trial glasses near their measured densities. So fast a quench leaves more disorder than a real glass has, and the composition may really crystallise or unmix. VASP then calculated the cells in r²SCAN+rVV10 at one k-point, without spin. A cell counts as relaxed if no force is over 0.15 eV/Å. A learned potential proposes how the ions follow a strain or a field, and directions in which it slides are pinned. That can leave one cell's modulus a fifth too high. The moduli are Voigt's averages, an upper bound. Neighbours are counted within 0.4 Å of the sum of their covalent radii but not across four-membered rings, and their means are over the atoms. The mean bond length averages each kind of bond's median. The formation energy is from the elements' crystals and molecules, whose runs had their own cutoff and k-meshes, with no correction. The electrons' responses are plain r²SCAN's. The spectrum is of independent electrons on a finer mesh, with the empty bands raised by HSE06's shift. Tauc's line is fitted where α is 100,000 to 400,000 per cm. The index is at 1550 nm, from that spectrum alone. The index leaves out the defects' absorption, below the Tauc gap or under 0.25 eV in r²SCAN. A nearly gapless cell's index can be a fifth from the others'.", "check_against_measurements": {"summary": "Against measurements on chalcogenide films and glasses, this method's mean error, and its root-mean-square error in a change, were: density 3% low and 4% (32 cases, and 1 with no value); Young's modulus 14% low and 20% (32 cases); index 7% high and 11% (18 cases); dielectric constant κ 4% high and 24% (8 cases, and 2 with no value); Tauc gap 22% low and 29% (27 cases). Over amorphous materials of all sorts, they were 1% high and 2% for 50 bond lengths, and 1% high and 13% for 53 coordination numbers. Between like materials the Tauc gap did no better than predicting no change. There were too few cases to judge dielectric constant κ. No formation energy or thermal conductivity was compared.", "properties": {"density": {"bar": "met", "least_change_taken_as_resolved": "10%"}, "Young's modulus": {"bar": "missed, with an error in a change of 20%, against a bar of 13% and 44% for predicting no change", "least_change_taken_as_resolved": "22%"}, "refractive index": {"bar": "missed, with an error in a change of 11%, against a bar of 3.5% and 22% for predicting no change", "least_change_taken_as_resolved": "13%"}, "mean bond length": {"bar": "missed, with an error in a change of 2.7% among films, against a bar of 2% and 22% for predicting no change", "least_change_taken_as_resolved": "4%"}, "mean coordination number": {"bar": "missed, with an error in a change of 13% (15% among films), against a bar of 10% and 69% for predicting no change", "least_change_taken_as_resolved": "17%"}}, "failed": {"Tauc gap, between like materials": "an error in a change of 29%, against a bar of 9% and 24% for predicting no change"}}, "atoms_in_the_cell": {"Ge": 24, "Se": 76}, "density_g_per_cm3": 4.082, "youngs_modulus_gpa": 14.961, "mean_coordination": 2.48, "mean_bond_length_angstrom": 2.378, "formation_energy_ev_per_atom": -0.14, "static_dielectric_constant": 7.692, "refractive_index": 2.44, "tauc_gap_ev": 1.727, "bulk_modulus_gpa": 10.083, "shear_modulus_gpa": 5.972, "electronic_dielectric_constant": 5.951, "hse06_gap_between_levels_at_gamma_ev": 1.932, "failures": [], "structure_from_the_learned_potential": {"cubic_cell_side_angstrom": 14.633, "positions_angstrom": {"Ge": [[7.774, 4.474, 12.945], [11.054, 4.872, 6.402], [5.886, 11.762, 7.054], [3.274, 4.014, 3.174], [9.521, 1.846, 0.003], [8.027, 3.12, 5.601], [3.489, 13.646, 9.286], [13.781, 14.381, 5.805], [2.922, 10.443, 4.749], [9.974, 8.045, 7.35], [13.609, 7.422, 7.455], [6.867, 7.919, 13.116], [12.878, 1.31, 0.944], [12.447, 9.186, 13.468], [4.825, 12.969, 14.012], [3.69, 10.666, 1.123], [3.642, 7.398, 2.956], [8.344, 13.736, 14.06], [3.415, 2.47, 10.223], [9.282, 10.382, 14.477], [1.219, 1.569, 7.914], [1.303, 2.506, 0.505], [14.26, 7.883, 10.914], [13.352, 13.052, 3.038]], "Se": [[7.342, 1.003, 0.476], [12.723, 10.823, 2.688], [5.371, 12.297, 1.608], [1.202, 7.62, 12.682], [4.258, 8.523, 4.937], [4.118, 4.249, 11.65], [10.089, 0.291, 12.912], [9.498, 8.136, 5.02], [12.117, 7.54, 11.823], [5.894, 3.306, 6.662], [4.857, 11.7, 9.186], [1.963, 10.551, 9.846], [6.881, 2.439, 12.097], [6.601, 4.388, 8.604], [14.489, 2.037, 6.063], [9.291, 12.375, 1.134], [1.89, 10.778, 2.631], [5.089, 5.536, 3.273], [0.04, 3.674, 13.486], [3.075, 11.416, 13.595], [9.768, 11.004, 12.212], [9.647, 4.161, 14.358], [7.828, 2.79, 9.92], [0.086, 9.126, 14.192], [12.02, 11.408, 12.696], [6.772, 9.568, 6.748], [1.433, 5.037, 4.259], [3.201, 3.846, 0.819], [6.437, 0.191, 4.086], [14.482, 1.638, 9.859], [1.896, 12.775, 10.816], [12.997, 5.993, 5.634], [0.696, 13.328, 4.363], [8.464, 5.563, 10.965], [7.175, 9.428, 0.295], [6.746, 12.746, 12.597], [9.254, 1.974, 7.303], [2.449, 14.266, 7.24], [10.363, 12.137, 8.807], [8.366, 13.238, 9.12], [13.717, 13.097, 7.83], [4.172, 8.35, 0.847], [1.65, 1.173, 11.283], [4.41, 12.278, 5.235], [1.177, 8.225, 7.034], [1.903, 0.192, 0.145], [3.103, 6.075, 10.541], [13.045, 1.987, 13.278], [14.284, 6.097, 9.317], [9.997, 10.435, 5.026], [14.397, 2.484, 2.312], [4.013, 0.56, 13.716], [2.645, 3.422, 8.195], [12.344, 10.33, 4.943], [4.394, 0.535, 2.997], [13.562, 13.679, 0.773], [11.963, 13.934, 9.075], [12.022, 9.149, 7.937], [8.893, 7.691, 11.923], [7.747, 2.053, 3.507], [8.271, 9.261, 8.564], [11.49, 2.578, 6.892], [10.184, 5.895, 8.326], [3.327, 2.028, 4.447], [10.777, 1.507, 1.978], [5.012, 0.729, 9.903], [1.336, 6.87, 2.8], [10.866, 8.761, 0.543], [11.86, 14.312, 4.431], [14.298, 10.115, 10.039], [5.097, 8.933, 11.855], [6.191, 5.831, 14.062], [9.364, 4.905, 4.721], [4.908, 7.476, 10.033], [7.406, 13.611, 6.998], [0.936, 10.389, 6.076]]}}, "structure_relaxed_by_dft": {"cubic_cell_side_angstrom": 14.66, "positions_angstrom": {"Ge": [[7.762, 4.478, 12.972], [11.071, 4.882, 6.453], [5.941, 11.794, 7.023], [3.238, 4.018, 3.193], [9.559, 1.882, 14.647], [8.061, 3.064, 5.642], [3.526, 13.663, 9.259], [13.828, 14.439, 5.821], [2.933, 10.469, 4.788], [10.003, 8.055, 7.391], [13.638, 7.459, 7.49], [6.827, 7.923, 13.156], [12.917, 1.314, 0.905], [12.429, 9.205, 13.461], [4.824, 13.023, 14.037], [3.679, 10.705, 1.14], [3.638, 7.422, 2.98], [8.334, 13.788, 14.08], [3.47, 2.457, 10.228], [9.274, 10.433, 14.46], [1.265, 1.57, 7.913], [1.323, 2.444, 0.499], [14.299, 7.953, 10.934], [13.39, 13.105, 3.04]], "Se": [[7.368, 1.061, 0.488], [12.755, 10.875, 2.671], [5.35, 12.344, 1.615], [1.164, 7.686, 12.748], [4.252, 8.529, 4.977], [4.167, 4.212, 11.7], [10.089, 0.304, 12.923], [9.553, 8.123, 5.052], [12.138, 7.571, 11.801], [5.907, 3.215, 6.674], [4.921, 11.726, 9.153], [2.039, 10.512, 9.888], [6.883, 2.403, 12.176], [6.557, 4.354, 8.61], [14.51, 2.08, 6.099], [9.289, 12.418, 1.121], [1.888, 10.777, 2.671], [5.062, 5.54, 3.284], [0.091, 3.619, 13.487], [3.068, 11.46, 13.633], [9.756, 11.063, 12.201], [9.674, 4.195, 14.358], [7.765, 2.791, 9.948], [0.044, 9.235, 14.198], [12.031, 11.414, 12.657], [6.823, 9.59, 6.712], [1.389, 5.055, 4.256], [3.21, 3.805, 0.838], [6.425, 0.144, 4.049], [14.574, 1.612, 9.862], [1.983, 12.758, 10.825], [13.021, 6.006, 5.681], [0.713, 13.392, 4.362], [8.383, 5.566, 10.971], [7.141, 9.519, 0.235], [6.735, 12.83, 12.591], [9.284, 1.994, 7.388], [2.474, 14.291, 7.207], [10.363, 12.185, 8.889], [8.379, 13.348, 9.109], [13.757, 13.11, 7.82], [4.145, 8.379, 0.863], [1.725, 1.119, 11.272], [4.435, 12.302, 5.221], [1.182, 8.27, 7.078], [1.882, 0.135, 0.097], [3.054, 6.023, 10.637], [13.11, 1.95, 13.251], [14.371, 6.15, 9.348], [10.045, 10.431, 5.057], [14.418, 2.481, 2.287], [4.035, 0.591, 13.764], [2.689, 3.435, 8.215], [12.394, 10.336, 4.933], [4.372, 0.567, 3.001], [13.598, 13.707, 0.752], [12.026, 13.899, 9.145], [12.048, 9.189, 7.959], [8.837, 7.684, 11.951], [7.848, 1.941, 3.545], [8.25, 9.224, 8.586], [11.523, 2.581, 6.934], [10.226, 5.905, 8.39], [3.292, 2.028, 4.466], [10.815, 1.516, 1.958], [5.059, 0.705, 9.881], [1.33, 6.897, 2.815], [10.837, 8.79, 0.514], [11.905, 14.369, 4.441], [14.368, 10.168, 10.04], [5.038, 8.921, 11.898], [6.209, 5.846, 14.149], [9.339, 4.906, 4.794], [4.822, 7.457, 10.091], [7.453, 13.66, 6.954], [0.943, 10.442, 6.123]]}}, "run_times": ["melt and quench on a learned NEP in LAMMPS, and an anneal on PET-MAD-S 1.6, 6 runs (100 atoms): 842 to 1,371 s each on 4 vCPUs (AMD EPYC).", "r²SCAN+rVV10 relaxation in VASP, 6 runs (100 atoms): 357 to 792 s each on 16 vCPUs (AMD EPYC, Intel Xeon).", "r²SCAN response to a field in VASP, 4 runs (100 atoms): 1,113 to 3,768 s each on 16 vCPUs (AMD EPYC, Intel Xeon).", "r²SCAN+rVV10 force constants in VASP, 4 runs (100 atoms): 443 to 735 s each on 16 vCPUs (AMD EPYC, Intel Xeon).", "r²SCAN+rVV10 elastic constants in VASP, 6 runs (100 atoms): 684 to 1,395 s each on 16 vCPUs (AMD EPYC, Intel Xeon).", "HSE06 levels in VASP, 4 runs (100 atoms): 178 to 234 s each on 16 vCPUs (AMD EPYC, Intel Xeon).", "r²SCAN optical spectrum in VASP, 4 runs (100 atoms): 435 to 684 s each on 16 vCPUs (AMD EPYC, Intel Xeon)."]}